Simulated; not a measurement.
{"formula": "BaRuZn2Ga", "space_group": "P4/mmm", "property": "orbital make-up of the electronic states", "method": {"name": "r²SCAN, with Löwdin's projections of the states", "program": "our DFT code", "known_error": "In our tests on 61 crystals, our DFT code and VASP agreed within 0.05 eV on a centre and 1 point on a share nine times in ten, but another choice of orbitals often changes a share by 10 to 60% of itself, and typically moves a centre by 0.1 eV, or by 0.3 for an early metal's d and 0.7 for a metal's p."}, "notes": ["Our DFT code projects the states on free atoms' orbitals, made orthogonal by Löwdin's method, and our own script averages over energy, so counts and shares are approximate.", "A shell's centre is the mean energy of the middle 80% of its filled states, over all its element's atoms, and its marks are the means around their 10% and 90% points. Its count includes its share of the bonds, so a formally empty shell has one too.", "In our tests against measurement (in arXiv:1505.05245 and arXiv:2007.11150), r²SCAN put the d states of Zn and Cd 1.6 to 3.2 eV too high.", "Energies are from the Fermi level, and states are counted down to −12 eV, or −17 for Ba 5p, Zn 3d, Ga 4s and Ga 4p. A shell may have gaps between its marks, so its centre is a mean and needn't be a level. Weight in a distant band can pull a mark far out, and the centre too.", "Densities of states are of both spins, and are converged to about 5%, except beside narrow peaks and in dips. Those at the Fermi level are averaged over about 0.1 eV, so beside a steep edge they take in its tail.", "The rest of the states lies in shells that aren't named, such as most elements' outer s, or in no orbital, as between the atoms. Most metals' empty p shells aren't projected on, so their neighbours' counts and shares take in part of that weight.", "The empty d shell of Ba is projected on for the shares, and not for the counts.", "The d shell of Ba is wide enough to take in part of the neighbours' states, so its weight at the Fermi level can be too high.", "These states are calculated without spin–orbit coupling, which would split Ba 5p."], "values": {"filled_shells": {"Ba 5p": {"electrons_per_atom": 6.0, "centre_eV": -13.85, "lower_mark_eV": -13.9, "upper_mark_eV": -13.6}, "Ru 4d": {"electrons_per_atom": 7.9, "centre_eV": -1.89, "lower_mark_eV": -4.0, "upper_mark_eV": -1.0}, "Zn 3d": {"electrons_per_atom": 10.0, "centre_eV": -6.83, "lower_mark_eV": -7.0, "upper_mark_eV": -6.7}, "Ga 4s": {"electrons_per_atom": 1.5, "centre_eV": -5.87, "lower_mark_eV": -7.2, "upper_mark_eV": -3.3}, "Ga 4p": {"electrons_per_atom": 2.6, "centre_eV": -2.06, "lower_mark_eV": -5.4, "upper_mark_eV": -0.3}}, "states_at_the_fermi_level_per_eV_per_atom": 0.36, "mean_states_per_eV_per_atom_in_ranges_from_the_fermi_level": {"−1.5 to 0 eV": 0.62, "−0.3 to 0 eV": 0.48, "0 to 0.3 eV": 0.3, "0 to 1.5 eV": 0.37}, "shares_at_the_fermi_level_percent": {"Ga 4p": 29, "Ru 4d": 25, "Ba 5d": 21, "Zn 3d": 1, "Ga 4s": 1, "the rest": 23}, "states_at_the_fermi_level_per_eV_per_atom_of_its_element": {"Ba 5d": 0.38, "Ru 4d": 0.45, "Zn 3d": 0.011, "Ga 4s": 0.022, "Ga 4p": 0.52}}, "structure": {"cell": {"a": 4.905, "c": 4.776}, "sites": [["Ba", "1a", 0, 0, 0], ["Ru", "1d", 0.5, 0.5, 0.5], ["Zn", "2e", 0, 0.5, 0.5], ["Ga", "1c", 0.5, 0.5, 0]], "relaxed_in": "r²SCAN", "starting_structure": "a calculated one from the Open Quantum Materials Database"}, "ground_state": {"method": "r²SCAN", "program": "our DFT code", "energy_above_hull_meV_per_atom": 0, "magnetic_order": "none"}, "notes_on_the_results": {"notes": ["Within 1.5 eV of the Fermi level the density of states, per eV and atom and averaged over about 0.1 eV, is highest (1.22) at the lower end of that range. Within 1.5 eV of the Fermi level it is lowest (0.18) at the upper end of that range."]}, "run_times": {"this_property": ["Our DFT code, r²SCAN single point with density of states, 2 runs (5 atoms, 392 k-points, 14×14×14 k-mesh for the density of states): 31 s each on 4 vCPUs (AMD EPYC).", "Of these, the runs added for the analysis of the shells (methods run: r²SCAN) used 2.1 vCPU-minutes.", "Of these, the runs added for the analysis of the Fermi level (methods run: r²SCAN) used 2.1 vCPU-minutes.", "A calculation may also rest on runs that weren't added for it."]}}